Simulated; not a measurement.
{"formula": "Y2TaRuSi2", "space_group": "P-4m2", "property": "orbital make-up of the electronic states", "method": {"name": "r²SCAN, with Löwdin's projections of the states", "program": "our DFT code", "known_error": "In our tests on 61 crystals, our DFT code and VASP agreed within 0.05 eV on a centre and 1 point on a share nine times in ten, but another choice of orbitals often changes a share by 10 to 60% of itself, and typically moves a centre by 0.1 eV, or by 0.3 for an early metal's d and 0.7 for a metal's p."}, "notes": ["Our DFT code projects the states on free atoms' orbitals, made orthogonal by Löwdin's method, and our own script averages over energy, so counts and shares are approximate.", "A shell's centre is the mean energy of the middle 80% of its filled states, over all its element's atoms, and its marks are the means around their 10% and 90% points. Its count includes its share of the bonds, so a formally empty shell has one too.", "Energies are from the Fermi level, and states are counted down to −12 eV, or −17 for Y 4d, Ta 5d and Si 3p. A shell may have gaps between its marks, so its centre is a mean and needn't be a level. Weight in a distant band can pull a mark far out, and the centre too.", "Densities of states are of both spins, and are converged to about 5%, except beside narrow peaks and in dips. Those at the Fermi level are averaged over about 0.1 eV, so beside a steep edge they take in its tail.", "The rest of the states lies in shells that aren't named, such as most elements' outer s, or in no orbital, as between the atoms. Most metals' empty p shells aren't projected on, so their neighbours' counts and shares take in part of that weight.", "The d shell of Y is wide enough to take in part of the neighbours' states, so its weight in the filled states and at the Fermi level can be too high.", "These states are calculated without spin–orbit coupling, which would split Ta 5d.", "The remaining notes are on the crystal's structure and ground state.", "r²SCAN can give a metal moments that are too large, or that the real one lacks, and can choose the wrong order."], "values": {"filled_shells": {"Y 4d": {"electrons_per_atom": 2.1, "centre_eV": -2.06, "lower_mark_eV": -6.3, "upper_mark_eV": -0.4}, "Ta 5d": {"electrons_per_atom": 3.9, "centre_eV": -2.73, "lower_mark_eV": -6.0, "upper_mark_eV": -0.6}, "Ru 4d": {"electrons_per_atom": 7.3, "centre_eV": -2.68, "lower_mark_eV": -4.7, "upper_mark_eV": -0.8}, "Si 3p": {"electrons_per_atom": 3.0, "centre_eV": -3.01, "lower_mark_eV": -4.9, "upper_mark_eV": -1.1}}, "states_at_the_fermi_level_per_eV_per_atom": 0.55, "mean_states_per_eV_per_atom_in_ranges_from_the_fermi_level": {"−1.5 to 0 eV": 0.58, "−0.3 to 0 eV": 0.54, "0 to 0.3 eV": 0.61, "0 to 1.5 eV": 0.7}, "shares_at_the_fermi_level_percent": {"Y 4d": 32, "Ru 4d": 24, "Ta 5d": 22, "Si 3p": 12, "the rest": 10}, "states_at_the_fermi_level_per_eV_per_atom_of_its_element": {"Y 4d": 0.53, "Ta 5d": 0.74, "Ru 4d": 0.78, "Si 3p": 0.2}}, "structure": {"cell": {"a": 3.953, "c": 7.526}, "sites": [["Y", "2g", 0, 0.5, 0.3477], ["Ta", "1a", 0, 0, 0], ["Ru", "1b", 0.5, 0.5, 0], ["Si", "2g", 0, 0.5, 0.7748]], "relaxed_in": "r²SCAN", "starting_structure": "a calculated one from the Open Quantum Materials Database"}, "ground_state": {"method": "r²SCAN", "program": "our DFT code", "energy_above_hull_meV_per_atom": 75, "magnetic_order": "antiferromagnetic"}, "notes_on_the_results": {"notes": ["Within 1.5 eV of the Fermi level the density of states, per eV and atom and averaged over about 0.1 eV, is highest (1.04) at +1.25 eV. It stays above half of that from +0.73 to +1.48 eV. Within 1.5 eV of the Fermi level it is lowest (0.35) at −1.15 eV."]}, "run_times": {"this_property": ["Our DFT code, r²SCAN single point with density of states (12 atoms, 243 k-points, 1,445-point k-mesh for the density of states, spin-polarised): 69 s on 16 vCPUs (Intel Xeon)."]}}